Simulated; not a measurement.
{"formula": "Tl2BeBr4", "space_group": "P2_1/m", "property": "lattice thermal conductivity", "of": {"temperature_K": 300}, "method": {"name": "the phonons' Boltzmann equation with three-phonon, four-phonon and isotope scattering, and wave-like tunnelling between branches, on forces from r²SCAN+rVV10", "program": "The DFT code, phono3py 4.13 and FourPhonon 1.3, with our own scripts for the force constants", "known_error": "In our tests near 300 K, some in PBEsol, crystals that were too anharmonic for this method or had imaginary modes came out at 0.3 to 4 times the measured value."}, "notes": ["The crystal is taken as perfectly ordered, and any mixing of its elements on one kind of site, as in a solid solution, would usually lower the conductivity, and greatly if their masses differ widely.", "An element's sites are numbered in the order in which the structure lists them.", "Wavevectors q are in the reciprocal axes of the conventional cell.", "The vibrations are calculated without spin–orbit coupling, which can shift them with such heavy atoms.", "The remaining notes are on the crystal's structure and ground state.", "Without spin–orbit coupling, the gap in r²SCAN+rVV10 of a halide of Tl or Pb is typically about 10% too narrow.", "With spin–orbit coupling a gap in r²SCAN+rVV10 is usually too narrow, so it needn't be nearer the real one than the gap without."], "caution": "Some of these results are doubtful; see the notes after them.", "structure": {"cell": {"a": 6.712, "b": 7.054, "c": 9.334, "beta": 109.79}, "sites": [["Tl", "2e", 0.198, 0.25, 0.0308], ["Tl", "2e", 0.3166, 0.25, 0.5953], ["Be", "2e", 0.8187, 0.25, 0.2253], ["Br", "2e", 0.591, 0.25, 0.3455], ["Br", "2e", 0.6592, 0.25, 0.9749], ["Br", "4f", 0.0247, 0.0027, 0.2901]], "relaxed_in": "r²SCAN+rVV10", "starting_structure": "a guess, made by putting other elements into another crystal's structure, and relaxing or resizing it with learned potentials"}, "values": {"conductivity_W_per_m_K": null}, "ground_state": {"method": "r²SCAN+rVV10", "program": "dft", "energy_above_hull_meV_per_atom": 0, "magnetic_order": "none"}, "notes_on_the_results": {"notes": ["The conductivity isn't settled, since at 300 K the calculated widths of its phonons are on average 17.6% of their frequencies, counting none as over 100%, and we trust this perturbation theory only up to 8%. Without four-phonon scattering, whose calculated rates are unsure once they are so high, the mean width would be 8.9%. The fitted force constants give no imaginary phonon.", "The solution itself came to 0.23 W/(m K), as a mean over directions. That and the figures below may be far off, and count as no values. In our tests, crystals that were too anharmonic mostly came out at 0.4 to 0.9 times their measured conductivities, but CuI at 4 times. The force constants were fitted to the forces in 100 randomly displaced supercells, with Born charges found by perturbation theory with r²SCAN.", "By direction, the solution came to 0.21 W/(m K) along a, 0.25 along b and 0.23 along c, and its principal values are 0.20, 0.23 and 0.25. The lowest lies 9° from the normal to b and c.", "The heat capacity is 1.31 MJ/(m³ K). In displacements as large as classical thermal motion's, the cubic forces are 26% of the harmonic ones. The strongest bonds set that figure, which says little of a loosely held atom. Over all the modes, most of which carry little heat, the phonons' widths are on average 17.6% of their frequencies, and would be 8.9% without four-phonon scattering. Four-phonon collisions make 30% of the scattering of those that carry the heat.", "Half of the heat is carried by phonons below 16 cm⁻¹, and nine tenths below 130, in a spectrum that reaches 516 and whose widest gap runs from 188 to 443. Half is carried by free paths of over 4.9 nm, in modes that hold 0.69% of the heat capacity. Half is carried by phonons that are faster than 1.1 km/s, and half by those that live longer than 4.1 ps. These medians follow whichever modes still carry the heat, so more scattering can raise them.", "By frequency, in steps of 20 cm⁻¹ from zero, the shares of the heat are 61, 10, 4, 5, 2, 3, 8, 0, 0 and 3%, with 4% above 200. By branch, counted from the lowest at each wavevector, the first 6 carry 20, 28, 16, 1, 1 and 1%, and the other 36 together 33%.", "These are the 8 modes with the largest shares of the heat on this mesh of 567 wavevectors, each with its number of equivalent wavevectors, its frequency, speed and lifetime, and their joint share: branch 2 at q = (0, 0, 1/7), ×2, 7 cm⁻¹, 1.6 km/s, 34 ps, 4.2%; branch 3 at q = (0, 0, 1/7), ×2, 13 cm⁻¹, 2.4 km/s, 12 ps, 3.5%; branch 3 at q = (1/9, 0, −1/7), ×2, 16 cm⁻¹, 2.2 km/s, 11 ps, 2.9%; branch 2 at q = (1/9, 0, −1/7), ×2, 7 cm⁻¹, 1.3 km/s, 31 ps, 2.9%; branch 3 at q = (0, 1/9, 1/7), ×4, 17 cm⁻¹, 2.0 km/s, 5.4 ps, 1.9%; branch 3 at q = (1/9, 1/9, −1/7), ×4, 17 cm⁻¹, 1.9 km/s, 6.0 ps, 1.8%; branch 3 at q = (1/9, 0, 0), ×2, 12 cm⁻¹, 1.9 km/s, 9.0 ps, 1.8%; branch 3 at q = (0, 1/9, 0), ×2, 13 cm⁻¹, 2.3 km/s, 6.5 ps, 1.7%. The modes nearest Γ also stand for the longer waves that the mesh misses, so their shares, and those of the lowest frequencies, depend on the mesh. The four-phonon rates are sampled at random, so the lifetime and share of a mode that is scattered mostly that way can be far off.", "It would be 34% higher without four-phonon scattering, 1% higher with one isotope of each element, and the same by relaxation times. Tunnelling between modes gives 44% of it, or 0.10 W/(m K), which is left out of the shares of the heat above. Our own correction for the longest sound waves, which phono3py's mesh samples poorly, gives 8% of the conductivity. In grains of 100 nm, whose walls scatter every phonon, it is 0.21 W/(m K), or 91% as much. That includes 0.10 W/(m K) of tunnelling, which was calculated again with the walls' scattering added to the modes' widths. Of the heat in those grains, tunnelling aside, half is carried below 17 cm⁻¹ and nine tenths below 132, and the lowest three branches carry 61%. With tunnelling, the conductivity within such a grain is 0.19 W/(m K) along a, 0.24 along b and 0.21 along c. Tunnelling isn't calculated again for the mean values without four-phonon scattering and with one isotope of each element, but is held at 0.10 W/(m K).", "By the fitted force constants, the lowest optical mode at Γ is 23 cm⁻¹, moving the atoms mostly along b, with 51% of its kinetic energy on Br (29% on Br2 and 12% on Br3) and 48% on Tl (48% on Tl1); and the lowest mode of the waves that double the cell, at q = (1/2, 0, 0), is 12 cm⁻¹, moving the atoms mostly along b, with 63% of its kinetic energy on Tl (40% on Tl1 and 23% on Tl2) and 36% on Br (18% on Br3 and 14% on Br1). Under 40 cm⁻¹ the fit can be off by tens of cm⁻¹, and can hide a weak instability. A mode can be low because its atoms are heavy, so these shares needn't show which atom is held most loosely.", "At 300 K its phonons are strongly damped. Heat then also shifts their frequencies, which is left out, and can change the value by a third or more.", "A separate calculation of its harmonic spectrum, by frozen waves, found no imaginary mode at its own wavevectors.", "The remaining notes are on the crystal's structure and ground state.", "An estimate puts this formula's other structure higher. It rests on a stored DFT result in the DFT code's r²SCAN, shifted by a fit to the scale of the DFT code's r²SCAN+rVV10. Only the shift depends on a structure that a learned potential relaxed."]}, "run_times": {"this_property": ["Drawing of randomly displaced supercells: 1 s on 4 vCPUs (AMD EPYC).", "r²SCAN+rVV10 single point, 92 runs: from 4 s (56 atoms, 2 k-points) to 31 s (70 atoms, 6 k-points) on 16 vCPUs, summing to 19 min.", "r²SCAN+rVV10 single point, 12 runs: from 21 s (42 atoms, 2 k-points) to 32 s (70 atoms, 1 k-point) on 4 vCPUs (Intel Xeon), summing to 5.2 min.", "r²SCAN DFPT permittivity and Born charges with their ground state (14 atoms, 24 k-points, further k-points of its own for the field's response): 29 s on 16 vCPUs (Intel Xeon).", "phono3py and FourPhonon, phonon Boltzmann transport with three-phonon scattering and randomly sampled four-phonon processes, after a fit of force constants to given forces (14 atoms, 567 three-phonon q-points): 4.7 min on 16 vCPUs (AMD EPYC).", "Together these used 6.9 vCPU-hours."]}}